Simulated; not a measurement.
{"formula": "CaCoF6", "space_group": "R-3", "property": "Bader charges", "method": {"name": "r²SCAN+U (U = 2.3 eV on Co), with Bader's analysis of the density", "program": "our DFT code", "known_error": "In our tests on over 100 crystals, our DFT code's and VASP's mean charges of an element differed by 0.01 e in the median, and by about 0.3 e at most, in perchlorates, where our DFT code's match a calculation with all the electrons."}, "notes": ["A Bader charge is not an oxidation state: in a salt it's usually smaller, and in an alloy it also counts how the atoms share the space.", "Our own script averages the atoms' charges, and gives any maximum of the density on a bond between two like atoms of a non-metal or metalloid to those atoms.", "The remaining notes are on the crystal's structure and ground state.", "In our tests on five chlorides and bromides, the gap in r²SCAN with a U was up to 1.5 eV too narrow. We have tested no fluoride, whose gap may be several eV too narrow.", "r²SCAN+U can choose the wrong magnetic order, or give one to a crystal that really has none."], "caution": "The crystal's structure or ground state is in some doubt; see the notes after the results.", "structure": {"cell": {"a": 5.105, "c": 13.934}, "sites": [["Ca", "3a", 0, 0, 0], ["Co", "3b", 0, 0, 0.5], ["F", "18f", -0.0097, 0.2807, 0.5737]], "relaxed_in": "r²SCAN+U (U = 2.3 eV on Co)", "starting_structure": "a calculated one from the Materials Project"}, "values": {"mean_charges_e": {"Ca": 1.73, "Co": 2.03, "F": -0.63}, "mean_basin_volumes_Å3": {"Ca": 12.1, "Co": 6.1, "F": 14.4}}, "ground_state": {"method": "r²SCAN+U", "program": "our DFT code", "energy_above_hull_meV_per_atom": 0, "magnetic_order": "ferromagnetic", "kind_of_order_is_decided_in_this_method": false}, "notes_on_the_results": {"notes": ["The remaining notes are on the crystal's structure and ground state.", "The magnetic order is undecided, since the lowest states are too close to rank with confidence.", "The gap depends on the order: in r²SCAN+U and on the same k-points, another state, with opposed spins and no net moment, has a gap that is 0.14 eV wider."]}, "run_times": {"this_property": ["Our DFT code, r²SCAN+U single point with Bader charges (8 atoms, 8×8×8 k-mesh, spin-polarised): 42 s on 4 vCPUs (AMD EPYC)."]}}